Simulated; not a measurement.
{"formula": "C9H10", "space_group": "P2_1/c", "property": "refractive index and optical absorption", "method": {"name": "r²SCAN+rVV10 by independent particles, moved to HSE06's gap, without excitons, local fields, phonons or spin–orbit coupling", "program": "dft", "known_error": "In our tests on three crystals of molecules or rare-gas atoms the refractive index was 6 to 9% too high, partly because their relaxed cells are denser than the measured ones."}, "notes": ["Local fields, which are strong in a molecule or a molecular ion, would lower the index most along its bonds, and can halve the birefringence.", "The onsets rest on HSE06's gap, which is too narrow in such crystals, and leave out excitons, which lower a real edge and so take back much of that error, or reverse it. In our two tests, that gap lay 0.3 and 0.4 eV above the measured edge of absorption.", "Coordinates of k are in the reciprocal axes of the conventional cell.", "The remaining notes are on the crystal's structure and ground state.", "In a crystal of molecules, the gap in r²SCAN+rVV10 was typically 35 to 45% narrower than by G₀W₀ in our tests."], "values": {"refractive_index_at_long_wavelengths": 1.8, "electronic_permittivity": 3.25, "refractive_index_at_589_nm": 1.86, "refractive_index_at_589_nm_by_polarisation": {"along b": 1.67, "at 33° from a": 1.8, "at 50° from c": 2.09}, "birefringence_at_long_wavelengths": 0.348, "birefringence_at_589_nm": 0.419, "abbe_number": 17, "onset_of_direct_absorption_at_1_per_μm_eV": 4.09, "onset_above_band_gap_eV": 0.05, "onset_of_direct_absorption_at_10_per_μm_eV": 4.19, "direct_absorption_at_589_nm_per_μm": 0, "efficiency_of_an_ideal_solar_cell_0.5_μm_thick_by_direct_absorption_percent": 0.0}, "structure": {"cell": {"a": 5.512, "b": 7.735, "c": 16.06, "beta": 106.83}, "sites": [["C", "4e", 0.0127, 0.1585, 0.0997], ["C", "4e", 0.0559, 0.2353, 0.2488], ["C", "4e", 0.0824, 0.7379, 0.3387], ["C", "4e", 0.2476, 0.0767, 0.1266], ["C", "4e", 0.2925, 0.1532, 0.2769], ["C", "4e", 0.3279, 0.2492, 0.4315], ["C", "4e", 0.3459, 0.5632, 0.0989], ["C", "4e", 0.3857, 0.0743, 0.2137], ["C", "4e", 0.4367, 0.1509, 0.3702], ["H", "4e", -0.0233, 0.2014, 0.7952], ["H", "4e", 0.0929, 0.6614, 0.4687], ["H", "4e", 0.1409, 0.1996, 0.4303], ["H", "4e", 0.2642, 0.6967, 0.8582], ["H", "4e", 0.2487, 0.5631, 0.0298], ["H", "4e", 0.2607, 0.4872, 0.1396], ["H", "4e", 0.3248, 0.0152, 0.0792], ["H", "4e", 0.2998, 0.1142, 0.9135], ["H", "4e", 0.4505, 0.2393, 0.4981], ["H", "4e", 0.4313, 0.5109, 0.2677]], "relaxed_in": "r²SCAN+rVV10", "starting_structure": "a measured one from the Crystallography Open Database"}, "ground_state": {"method": "r²SCAN+rVV10", "program": "dft", "energy_above_hull_meV_per_atom": 142, "magnetic_order": "none"}, "notes_on_the_results": {"notes": ["Every transition is moved up by 0.75 eV, which makes the least direct gap 4.05 eV, as in HSE06. That is also its band gap, to within 0.02 eV.", "The transition across r²SCAN+rVV10's least direct gap, at the zone-boundary point k = (0.5, 0, 0), is weak: its Kane energy 2|p|²/m is 0.06 eV, as a mean over polarisations. That is summed over the 2 transitions within about 0.03 eV of the lowest. The first transition at that point whose mean Kane energy is 1 eV or more lies 0.14 eV higher.", "Some polarisation reaches 1 per μm at 4.07 eV, and at 4.34 eV all of them do, a spread of 0.27 eV. The first polarisation lies at 43° from c and the last at 29° from a, 88° apart.", "Up to 11 eV, the mean ε₂, smoothed by 0.1 eV, has 5 peaks, of which the lowest in energy and the most prominent are 3.4 at 4.6 eV, 3.7 at 5.4 eV, 4.5 at 6.1 eV and 2.2 at 7.0 eV.", "The remaining notes are on the crystal's structure and ground state.", "Its volume ends 9% smaller than in the measured structure from which it began. The calculation leaves out thermal and zero-point expansion."]}, "run_times": {"this_property": ["HSE06 single point with band energies (76 atoms, 8 k-points, bands at 6 k-points): 64 s on 16 vCPUs (Intel Xeon).", "r²SCAN+rVV10 single point with independent-particle optics (76 atoms, 30 k-points, 261 bands, k·p interpolation between the k-points): 1.8 min on 16 vCPUs (Intel Xeon).", "r²SCAN+rVV10 single point with independent-particle optics (76 atoms, 30 k-points, 1 k-point for the optics, 102 empty bands): 40 s on 16 vCPUs (Intel Xeon).", "Together these used 56 vCPU-minutes."]}}